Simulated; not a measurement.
{"formula": "BaSrMgSi2O7", "space_group": "P2_1", "property": "point defect", "of": {"defect": "Al on Si's site", "site": ["Si", "2a", 0.4562, 0.1952, 0.8767]}, "method": {"name": "HSE06 supercell at one k-point, with the atoms held where r²SCAN left them after a search in PBEsol, and corrected for its size", "program": "VASP 6.6.1, with our DFT code for the band gap and the permittivities, and pydefect 0.10.1 for the correction", "known_error": "Only two deep acceptors' levels were checked, which were 0.06 and 0.13 eV deeper than measured; it binds localised holes less deeply than our study in r²SCAN, by up to 2 eV in the widest gaps."}, "notes": ["This Al has no valence electron left to give once the defect's charge is −1, so at +1 the further holes are on the host's atoms. Only the nearest neighbours are listed, so longer bonds may be left out.", "The remaining notes are on the crystal's structure and ground state.", "The gap in r²SCAN is typically 20 to 30% too narrow, by our tests."], "caution": "Some of these results are doubtful; see the notes after them.", "structure": {"cell": {"a": 5.275, "b": 8.122, "c": 8.126, "beta": 90.91}, "sites": [["Ba", "2a", 0.0131, 0, 0.0881], ["Sr", "2a", 0.0042, 0.6662, 0.4162], ["Mg", "2a", 0.4979, 0.8335, 0.747], ["Si", "2a", 0.4446, 0.4708, 0.6016], ["Si", "2a", 0.4562, 0.1952, 0.8767], ["O", "2a", 0.2397, 0.6911, 0.1273], ["O", "2a", 0.2513, 0.9727, 0.4045], ["O", "2a", 0.2953, 0.4111, 0.4347], ["O", "2a", 0.3109, 0.0274, 0.8189], ["O", "2a", 0.3122, 0.642, 0.6613], ["O", "2a", 0.3357, 0.2551, 0.0503], ["O", "2a", 0.3492, 0.3333, 0.7404]], "relaxed_in": "r²SCAN", "starting_structure": "a calculated one from the Materials Project"}, "values": {"host_band_gap_eV": 6.3, "stable_charges": null, "transition_levels": [{"charges": "+2/+1", "above_valence_band_eV": null, "below_conduction_band_eV": null}, {"charges": "+1/0", "above_valence_band_eV": null, "below_conduction_band_eV": null}, {"charges": "0/-1", "above_valence_band_eV": 1.12, "below_conduction_band_eV": 5.17}]}, "ground_state": {"method": "r²SCAN", "program": "our DFT code", "energy_above_hull_meV_per_atom": 1, "magnetic_order": "none"}, "notes_on_the_results": {"notes": ["Charges from +3 to −1 were calculated, in a supercell of 48 atoms whose images lie 9.6 Å apart. There, at one mean-value k-point, away from Γ, VASP relaxed 19 defect structures with PBEsol, and then, with r²SCAN, the best at each charge that the defect held. A relaxation stops, often at its first step in the second functional, once it is predicted to gain under 4 meV more in the first or 8 meV in the second, and that gain is counted. One that runs out of steps may have up to 50 meV left. The size correction (after Kumagai and Oba) uses a static permittivity of 7.1 to 8.4 by axis. Of two sites it is on the one that is lowest at a charge of −1, by 0.02 eV in PBEsol. Its other charges were started only there, and on another site its levels may differ.", "VASP then ran HSE06 on four of the defect's structures and on the perfect cell, with the atoms held. Those are the states that were stable in r²SCAN or might become so, and the hybrid hasn't tested any other charge. The valence-band top is the perfect cell's highest level, moved by r²SCAN's step from its k-point to the true top, and the gap of 6.3 eV is HSE06's by our DFT code.", "The study in r²SCAN has these doubts. The closed shell at a charge of +1 came out unstable beside a stable open one, from whose structure it wasn't started. So a lower form or spin of it may have been missed, and its energy and levels aren't settled. By this method a hole also traps itself in the perfect crystal, by 0.84 eV, so no more than the rest of its depth binds it to the defect. The hybrid ran only on its structures, so a level beside a charge of +1 isn't settled here either.", "As the Fermi level rises through the gap, the defect's charge seems to go from +2 to +1, then 0, then −1. (+2/+1) isn't settled, and came out 0.68 eV above the valence-band top and 5.62 eV below the conduction-band bottom. (+1/0) isn't settled, and came out 1.01 eV above the valence-band top and 5.29 eV below the conduction-band bottom. (0/−1) lies 1.12 eV above the valence-band top and 5.17 eV below the conduction-band bottom.", "Counting from the valence-band top, the study from r²SCAN's energies, in the same gap, has (+2/0) unsettled at 0.27 eV; (0/−1) at 2.00 eV. That study's energy at a charge of 0 isn't plain r²SCAN's, whose self-interaction tends to spread a carrier. The trapped hole's energy is taken from its orbital, as calculated in the same structure without that carrier. Not all of that study's levels are settled.", "At a charge of −1, it has 4 O at 1.73 to 1.77 Å, where Si had 4 O at 1.61 to 1.67 Å. At a charge of 0, with one unpaired electron and 80% of the atoms' spin on one O, it has 4 O at 1.70 to 1.83 Å, where Si had 4 O at 1.61 to 1.67 Å. At a charge of +1, it has 4 O at 1.68 to 1.81 Å, where Si had 4 O at 1.61 to 1.67 Å, and lies 0.3 Å off the site, and one O atom has moved 1.0 Å off its site, and two O have formed a bond of 1.55 Å. At a charge of +2, with one unpaired electron and 95% of the atoms' spin on two O, it has 4 O at 1.69 to 1.89 Å, where Si had 4 O at 1.61 to 1.67 Å (of which 1 O is now 2.50 Å away), and lies 1.1 Å off the site, and 2 O atoms have moved 0.8 to 0.9 Å off their sites, and two O have formed a bond of 1.36 Å.", "At a charge of +2, HSE06 leaves a force of 1.3 eV/Å, net of any in the perfect cell, on an atom, so that state might gain up to some tenths of an eV by relaxing. With self-interaction taken out, the study in r²SCAN traps a hole 2.00 eV from the valence-band top, at a charge of 0. Methods can differ by half an eV or more on such a carrier, even on one structure.", "HSE06 often makes so wide a gap too narrow, by a few tenths of an eV or, in the widest, by over 2 eV, so levels may lie further from one edge or both than is given, and one just inside the true gap may be missed."]}, "run_times": {"this_property": ["Our DFT code, r²SCAN single point (24 atoms, 24 k-points): 21 s on 4 vCPUs (Intel Xeon).", "Our DFT code, HSE06 single point (24 atoms, 16 k-points): 82 s on 16 vCPUs (Intel Xeon).", "Our DFT code, r²SCAN single point with band energies (24 atoms, 54 k-points, bands at 4 k-points): 32 s on 4 vCPUs (Intel Xeon).", "Our DFT code, r²SCAN DFPT Γ-point phonons, permittivity and Born charges with their ground state (24 atoms, 24 k-points, further k-points of its own for the field's response): 59 s on 16 vCPUs (AMD EPYC).", "pydefect, finite-size charge corrections, 31 runs: 2 to 4 s each on 4 vCPUs, summing to 68 s.", "Its runs, timed or not, include those on the perfect crystal, and the semilocal search for the defect's structures."]}}